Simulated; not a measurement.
{"material": "amorphous SiO₂/largely crystalline HfO₂ with an oxide layer of 50% Sc and 50% V", "family": "dipole layers between amorphous silica and largely crystalline hafnia", "design": {"dopant": "Sc", "codopant": "V", "share": 50}, "added_cations_1e14_per_cm2": {"Sc": 3.63, "V": 3.63}, "method": "Learned potentials made this structure. NEP89 quenched the two films, and PET-MAD relaxed them, and then, with every mass set to 25 u, melted the middle of the stack at 5000 K, held it at 3200 K for 4.5 ps, cooled it to 1400 K in 9 ps and then to 100 K, and relaxed it. r²SCAN at 500 eV (PAW, Γ point, dipole correction) then relaxed it for up to 12 steps, towards 0.12 eV/Å. Atoms tagged 0 stayed where the potentials put them, and those tagged 2 moved as one body. The undoped stacks' and crystalline oxides' values were calculated beforehand in the DFT code, with the same PAW files. A threshold shift is the vacuum step of a blank, which is the same stack with a layer of HfO₂, less this stack's.", "check_against_measurements": "This method missed its check: for six elements, differences between mean shifts were 0.32 V off, where 0.25 was allowed and predicting no change gives 0.44. That supports a large change's direction, and not its size. The other quantities are unchecked. Measured with Sc alone, in other stacks: −0.05 V for a whole film of its oxide, with fixed charge taken out (Adachi et al., ECS Transactions 11(4), 157, 2007). No measured shift was compared for V.", "limits": "There is no silicon channel, gate metal or fixed charge, and the layer was put at the interface by hand. The potentials have no explicit long-range electrostatics. PET-MAD's energies favour large dipoles more than r²SCAN's do, so it probably exaggerates differences between layers. The slab's free faces can set its gap. The melt's height is fixed by an assumed volume for each oxide, which the added thickness mostly repeats.", "note": "This is one small glass. Its step scatters from glass to glass by 0.6 to 1.2 V, depending on the layer, so only the mean of many is a prediction. A state's shares are as the DFT code divides it among the atoms, and another division would give other shares.", "zero_of_the_shifts": "The blank only adds HfO₂ to HfO₂, which should shift nothing, yet its vacuum step lies 0.26 ± 0.05 V from that of the stack with no layer, for an unknown cause. So the zero of these shifts is unsure by about that much, and those from the blank were mostly more negative than the measured ones. This layer's mean shift is negative from the blank and positive from the stack with no layer, so the calculation doesn't show which way it moves a threshold.", "threshold_shift_of_all_cells_V": {"mean": -0.174, "standard_error": 0.071, "cells": 126, "mean_from_the_stack_with_no_layer": 0.092}, "r2SCAN": {"vacuum_step_hafnia_less_silica_eV": -0.773, "slab_gap_eV": 2.266, "highest_filled_state_shares": {"Si": 0.0, "O": 0.95, "Hf": 0.05, "V": 0.0, "Sc": 0.0}, "lowest_empty_state_shares": {"Si": 0.02, "O": 0.28, "Hf": 0.0, "V": 0.7, "Sc": 0.01}, "threshold_shift_V": -1.248, "largest_force_left_eV_per_angstrom": 0.082, "dopants": {"Sc": {"effective_coordination_number": 4.66, "oxygen_bond_angstrom": 2.095, "share_of_its_oxygens_on_Si": 0.32, "share_of_its_oxygens_on_Hf": 0.64}, "V": {"effective_coordination_number": 3.73, "oxygen_bond_angstrom": 1.7, "share_of_its_oxygens_on_Si": 0.33, "share_of_its_oxygens_on_Hf": 0.33}}, "Si_O_Si_bridges": 42, "oxygens_on_one_Si": 12, "O_O_bonds": 0}, "structure_from_the_learned_potentials": {"cell_angstrom": [10.5, 10.5, 29.0], "elements": "Si O O Si O O Si O O O O O O O O O O O Si Si O Si O O O O Si Si O O Si O O Si Si O Si O Si Si O O O O Si Si O O O O O O O Si Si O O O Si Si Si O O Si O O O Si O O O Si O Hf Hf O Hf O O O Hf O O Hf O O O O O O Hf Hf Hf O O O O Hf O Hf Hf O O Hf Hf O O Hf O Hf Hf O Hf O Hf O Hf O O O O O Hf O O Hf O O O Hf O O O O O O O O O O O Hf O Hf V O Sc O V O O O O O O V V Sc O O Sc O O O O O O Sc", "tags": "110110010111001001101111011001000100010100000111100100100011011010001010111222122112212221121211222211121221122221121111221122121121211221221112111111111111111111111111", "positions_angstrom": [[2.89, 9.344, 10.872], [3.617, 6.587, 9.771], [6.627, 9.704, 5.3], [9.634, 10.438, 13.947], [7.544, 8.242, 14.892], [6.718, 4.893, 7.494], [4.509, 2.993, 8.207], [5.896, 2.907, 9.033], [7.6, 8.615, 7.592], [0.133, 0.648, 12.81], [5.8, 6.335, 11.505], [7.023, 10.208, 9.748], [5.556, 5.339, 5.157], [1.045, 4.351, 5.817], [3.956, 9.813, 9.775], [8.348, 3.036, 8.157], [1.243, 9.675, 5.431], [7.363, 4.787, 10.03], [10.197, 5.873, 10.845], [0.204, 8.68, 6.207], [3.778, 8.23, 11.729], [6.659, 1.051, 13.204], [2.574, 10.468, 12.011], [10.469, 6.878, 9.585], [4.457, 6.346, 7.276], [1.331, 5.25, 14.501], [4.222, 6.678, 11.286], [7.862, 9.688, 6.377], [9.864, 2.401, 6.12], [0.015, 4.371, 10.336], [4.021, 10.445, 8.316], [7.293, 3.114, 5.709], [2.915, 6.08, 5.184], [0.372, 2.859, 9.765], [3.371, 5.82, 8.339], [4.822, 3.277, 6.627], [7.117, 3.914, 8.738], [9.262, 9.165, 9.841], [1.555, 5.878, 6.073], [7.254, 6.225, 10.736], [3.652, 4.265, 8.756], [3.831, 10.454, 5.196], [1.917, 5.953, 7.654], [3.85, 1.557, 8.406], [6.113, 4.17, 6.155], [1.542, 1.284, 12.226], [7.18, 7.482, 9.756], [8.714, 6.227, 11.465], [6.822, 1.68, 11.74], [1.891, 1.73, 6.049], [5.171, 9.845, 7.335], [9.661, 1.832, 9.961], [8.015, 0.734, 6.865], [0.844, 2.901, 6.554], [9.087, 7.699, 14.779], [9.223, 9.119, 5.699], [2.683, 10.059, 7.481], [0.941, 3.118, 8.167], [0.166, 8.469, 9.353], [7.709, 8.894, 9.197], [2.395, 0.167, 5.994], [0.738, 6.34, 12.028], [8.173, 0.236, 13.254], [8.362, 2.306, 6.686], [1.47, 8.924, 10.221], [4.749, 7.971, 5.277], [0.517, 7.113, 5.816], [4.431, 6.442, 5.662], [1.82, 10.238, 17.922], [0.293, 8.938, 7.814], [9.807, 0.212, 15.548], [5.069, 9.499, 5.736], [0.057, 3.988, 20.075], [0.918, 9.14, 16.464], [3.561, 0.606, 18.75], [3.633, 9.231, 22.024], [4.751, 7.482, 22.313], [6.116, 0.48, 23.785], [7.037, 8.442, 17.578], [3.632, 5.736, 22.024], [4.748, 0.481, 22.31], [2.236, 7.798, 16.943], [5.062, 1.972, 18.182], [7.414, 9.225, 23.414], [3.633, 2.234, 22.022], [10.186, 7.56, 20.122], [8.884, 5.728, 22.025], [6.16, 2.226, 21.827], [8.558, 0.475, 23.835], [2.356, 7.713, 13.897], [8.892, 7.392, 18.365], [2.166, 9.23, 23.417], [1.017, 5.923, 19.742], [3.309, 3.983, 23.837], [9.494, 4.171, 16.173], [7.728, 3.751, 19.817], [8.558, 3.974, 23.834], [4.748, 3.984, 22.31], [8.563, 7.477, 23.841], [7.411, 2.225, 23.411], [3.627, 7.371, 18.392], [5.455, 10.446, 13.378], [6.595, 2.172, 14.356], [2.163, 2.232, 23.412], [5.908, 2.278, 16.197], [0.867, 3.982, 23.786], [8.885, 9.225, 22.024], [0.895, 9.398, 19.712], [2.606, 2.544, 18.767], [10.002, 7.477, 22.316], [9.998, 3.977, 22.311], [0.914, 9.22, 21.833], [7.413, 5.726, 23.414], [2.264, 0.425, 20.238], [6.194, 9.162, 19.653], [3.315, 7.484, 23.843], [0.882, 2.092, 19.718], [7.548, 7.636, 19.865], [10.009, 2.158, 18.219], [5.05, 0.48, 20.235], [6.162, 9.223, 21.829], [6.121, 7.477, 23.787], [6.506, 2.164, 19.655], [4.921, 8.709, 15.565], [6.117, 3.98, 23.785], [2.163, 5.732, 23.416], [4.959, 7.508, 20.175], [0.91, 2.225, 21.829], [5.082, 3.906, 20.026], [9.001, 4.044, 18.245], [6.161, 5.727, 21.828], [7.44, 0.359, 19.173], [0.911, 5.726, 21.831], [4.526, 9.286, 18.34], [4.992, 5.9, 18.176], [3.309, 0.483, 23.835], [8.883, 2.224, 22.021], [4.793, 3.849, 16.428], [0.872, 7.476, 23.792], [0.867, 0.482, 23.786], [10.198, 0.474, 20.243], [4.042, 4.029, 18.256], [2.574, 5.384, 18.66], [9.999, 0.476, 22.311], [1.971, 6.25, 13.263], [2.177, 7.718, 19.751], [6.402, 5.786, 19.668], [9.122, 6.201, 14.202], [2.528, 1.439, 15.102], [9.978, 9.318, 18.107], [2.279, 2.077, 13.434], [6.883, 0.193, 16.27], [9.774, 3.609, 13.579], [1.474, 2.177, 10.858], [3.416, 5.734, 12.357], [6.513, 9.043, 16.058], [10.033, 4.721, 14.682], [8.281, 0.768, 10.86], [1.686, 2.295, 16.133], [4.152, 1.216, 15.631], [8.744, 0.734, 17.557], [2.094, 10.195, 15.013], [10.225, 5.805, 18.261], [9.777, 7.729, 16.245], [7.534, 2.529, 17.497], [7.762, 5.708, 18.096], [9.884, 8.794, 13.846], [3.902, 9.46, 13.989]]}, "structure_after_r2SCAN": {"cell_angstrom": [10.5, 10.5, 29.0], "elements": "Si O O Si O O Si O O O O O O O O O O O Si Si O Si O O O O Si Si O O Si O O Si Si O Si O Si Si O O O O Si Si O O O O O O O Si Si O O O Si Si Si O O Si O O O Si O O O Si O Hf Hf O Hf O O O Hf O O Hf O O O O O O Hf Hf Hf O O O O Hf O Hf Hf O O Hf Hf O O Hf O Hf Hf O Hf O Hf O Hf O O O O O Hf O O Hf O O O Hf O O O O O O O O O O O Hf O Hf V O Sc O V O O O O O O V V Sc O O Sc O O O O O O Sc", "tags": "110110010111001001101111011001000100010100000111100100100011011010001010111222122112212221121211222211121221122221121111221122121121211221221112111111111111111111111111", "positions_angstrom": [[2.872, 9.327, 10.829], [3.62, 6.596, 9.766], [6.627, 9.704, 5.3], [9.626, 10.56, 13.711], [7.541, 8.388, 14.604], [6.718, 4.893, 7.494], [4.509, 2.993, 8.207], [5.9, 2.902, 9.01], [7.6, 8.615, 7.592], [0.144, 0.768, 12.616], [5.798, 6.357, 11.503], [6.98, 10.169, 9.727], [5.556, 5.339, 5.157], [1.045, 4.351, 5.817], [3.954, 9.772, 9.747], [8.348, 3.036, 8.157], [1.243, 9.675, 5.431], [7.337, 4.774, 10.037], [10.177, 5.861, 10.782], [0.204, 8.68, 6.207], [3.777, 8.249, 11.711], [6.63, 1.181, 12.987], [2.576, 10.503, 11.914], [10.445, 6.85, 9.511], [4.457, 6.346, 7.276], [1.321, 5.266, 14.419], [4.225, 6.691, 11.28], [7.862, 9.688, 6.377], [9.864, 2.401, 6.12], [-0.047, 4.353, 10.291], [4.021, 10.445, 8.316], [7.293, 3.114, 5.709], [2.915, 6.08, 5.184], [0.368, 2.862, 9.718], [3.371, 5.82, 8.339], [4.822, 3.277, 6.627], [7.117, 3.914, 8.738], [9.24, 9.132, 9.831], [1.555, 5.878, 6.073], [7.24, 6.22, 10.722], [3.652, 4.265, 8.756], [3.831, 10.454, 5.196], [1.917, 5.953, 7.654], [3.85, 1.557, 8.406], [6.113, 4.17, 6.155], [1.58, 1.349, 12.086], [7.149, 7.449, 9.714], [8.712, 6.243, 11.411], [6.801, 1.777, 11.512], [1.891, 1.73, 6.049], [5.171, 9.845, 7.335], [9.711, 1.781, 9.875], [8.015, 0.734, 6.865], [0.844, 2.901, 6.554], [9.083, 7.843, 14.528], [9.223, 9.119, 5.699], [2.683, 10.059, 7.481], [0.941, 3.118, 8.167], [0.144, 8.444, 9.338], [7.687, 8.865, 9.193], [2.395, 0.167, 5.994], [0.75, 6.326, 11.929], [8.163, 0.371, 13.025], [8.362, 2.306, 6.686], [1.453, 8.885, 10.206], [4.749, 7.971, 5.277], [0.517, 7.113, 5.816], [4.431, 6.442, 5.662], [1.826, 10.432, 17.618], [0.293, 8.938, 7.814], [9.813, 0.359, 15.289], [5.069, 9.499, 5.736], [0.048, 4.212, 19.755], [0.927, 9.318, 16.185], [3.56, 0.824, 18.438], [3.633, 9.462, 21.706], [4.75, 7.713, 21.994], [6.115, 0.71, 23.467], [7.065, 8.633, 17.268], [3.631, 5.967, 21.706], [4.748, 0.712, 21.992], [2.243, 7.983, 16.637], [5.058, 2.197, 17.885], [7.414, 9.456, 23.095], [3.633, 2.464, 21.704], [10.19, 7.778, 19.81], [8.883, 5.959, 21.706], [6.159, 2.456, 21.508], [8.558, 0.706, 23.517], [2.25, 7.778, 13.791], [8.903, 7.6, 18.076], [2.165, 9.46, 23.099], [1.027, 6.152, 19.426], [3.309, 4.214, 23.518], [9.432, 4.254, 15.921], [7.723, 3.976, 19.549], [8.558, 4.205, 23.516], [4.748, 4.215, 21.992], [8.563, 7.708, 23.523], [7.41, 2.455, 23.093], [3.64, 7.584, 18.078], [5.453, 10.56, 13.191], [6.589, 2.336, 14.095], [2.162, 2.462, 23.094], [5.914, 2.482, 15.938], [0.866, 4.213, 23.468], [8.885, 9.456, 21.706], [0.9, 9.616, 19.41], [2.61, 2.768, 18.464], [10.002, 7.708, 21.998], [9.998, 4.207, 21.993], [0.914, 9.451, 21.515], [7.413, 5.957, 23.095], [2.268, 0.649, 19.924], [6.191, 9.388, 19.358], [3.314, 7.715, 23.525], [0.891, 2.314, 19.411], [7.543, 7.865, 19.558], [10.014, 2.368, 17.918], [5.045, 0.711, 19.918], [6.161, 9.454, 21.511], [6.121, 7.708, 23.468], [6.498, 2.39, 19.355], [4.914, 8.812, 15.346], [6.116, 4.211, 23.466], [2.162, 5.963, 23.098], [4.958, 7.721, 19.85], [0.909, 2.456, 21.51], [5.078, 4.128, 19.702], [9.008, 4.257, 18.01], [6.16, 5.958, 21.51], [7.434, 0.56, 18.885], [0.911, 5.956, 21.512], [4.541, 9.509, 18.031], [4.998, 6.114, 17.84], [3.309, 0.714, 23.517], [8.882, 2.455, 21.702], [4.789, 4.042, 16.099], [0.871, 7.707, 23.474], [0.867, 0.712, 23.468], [10.201, 0.698, 19.923], [4.036, 4.249, 17.937], [2.586, 5.603, 18.361], [9.999, 0.707, 21.993], [1.951, 6.283, 13.194], [2.177, 7.939, 19.425], [6.393, 6.015, 19.358], [9.146, 6.327, 14.01], [2.567, 1.591, 14.91], [9.977, 9.528, 17.819], [2.322, 2.199, 13.244], [6.891, 0.365, 15.976], [9.738, 3.719, 13.336], [1.535, 2.222, 10.725], [3.418, 5.756, 12.346], [6.521, 9.218, 15.768], [10.001, 4.814, 14.461], [8.266, 0.793, 10.744], [1.699, 2.438, 15.925], [4.18, 1.344, 15.454], [8.755, 0.924, 17.318], [2.117, 10.357, 14.759], [10.242, 6.016, 17.942], [9.772, 7.92, 15.984], [7.516, 2.723, 17.261], [7.771, 5.917, 17.812], [9.876, 8.922, 13.573], [3.898, 9.557, 13.814]]}, "run_times": ["melt and quench of 2 cells with the learned potential PET-MAD, 64 runs (168 atoms): 1,994 to 5,073 s each on 4 vCPUs (AMD EPYC, Intel Xeon).", "r²SCAN relaxation, 128 runs (168 atoms): 128 to 999 s each on 16 vCPUs (AMD EPYC, Intel Xeon).", "HSE06 single point, 4 runs (168 atoms): 721 to 1,553 s each on 16 vCPUs (AMD EPYC, Intel Xeon)."]}